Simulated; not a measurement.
{"formula": "SrSc5Al3", "space_group": "P6_3/mcm", "property": "relaxed structure and formation energy", "method": {"name": "r²SCAN", "program": "dft", "known_error": "On alloys and other crystals with few anions or none in our tests, it missed measured formation enthalpies by 0.05 eV per atom and volumes by 1.5% on average. Its competing phases and elements may have used any of our builds. Put on one zero, their energies agreed within 0.13 meV per atom in nine of ten, but about one magnetic run in fifty ended in another state."}, "notes": ["The hull is built from a list of measured and predicted phases of these elements, in the same method. Most of those were relaxed by a learned potential and then loosely by DFT, which in a few left the potential's cell as it was.", "In our tests the cohesive energies of 22 transition metals missed by 0.4 eV per atom on average, and a compound carries its elements' errors in proportion.", "The states at the Fermi level are averaged over about 0.1 eV.", "A label such as Sc1 counts that element's sites, in the structure's order.", "The formation energy is relative to fcc Sr (ferromagnetic in r²SCAN, unlike the real metal; the moments lower that metal by about 8 meV per Sr atom), hcp Sc (ferromagnetic in r²SCAN, unlike the real metal; the moments lower that metal by about 40 meV per Sc atom) and fcc Al.", "Our list of phases has no other structure of this formula, so none was compared."], "caution": "Some of these results are doubtful; see the notes after them.", "structure": {"cell": {"a": 8.689, "c": 6.354}, "sites": [["Sc", "4d", "1/3", "2/3", 0], ["Sc", "6g", 0.3381, 0, 0.25], ["Sr", "2b", 0, 0, 0], ["Al", "6g", 0.6567, 0, 0.25]], "relaxed_in": "r²SCAN", "before_relaxation": {"source": "a guess, made by putting other elements into a known structure and scaling its cell", "space_group": "P6_3/mcm", "cell": {"a": 8.701, "c": 6.21}, "sites": [["Sc", "4d", "1/3", "2/3", 0], ["Sc", "6g", 0.3183, 0, 0.25], ["Sr", "2b", 0, 0, 0], ["Al", "6g", 0.6518, 0, 0.25]]}}, "values": {"formation_energy_eV_per_atom": -0.209, "energy_above_hull_meV_per_atom": 148, "cohesive_energy_eV_per_atom": 3.84, "band_gap_eV": 0.0, "states_at_fermi_level_per_eV_per_atom": 0.84, "unenhanced_sommerfeld_coefficient_mJ_per_K2_per_mol_of_atoms": 1.98, "density_g_per_cm3": 3.14, "volume_Å3_per_atom": 23.08, "magnetic_order": "ferromagnetic", "kind_of_order_is_decided_in_this_method": false, "net_moment_μB_per_formula_unit": 1.45, "dimensions_of_bonding": 3, "is_polar": false, "nearest_neighbours_Å": {"Sc–Al": 2.77, "Sc–Sc": 3.18, "Sr–Sr": 3.18}, "neighbours": {"Sc1": "8 Sc (2 at 3.18 and 6 at 3.29 Å) and 6 Al at 3.27 Å", "Sc2": "5 Al (1 at 2.77, 2 at 2.96 and 2 at 3.18 Å), 4 Sc at 3.29 Å and 2 Sr at 3.34 Å", "Sr": "2 Sr at 3.18 Å, 6 Sc at 3.34 Å and 6 Al at 3.38 Å", "Al": "9 Sc at 2.77 to 3.27 Å and 2 Sr at 3.38 Å"}, "lowest_mixture_of_other_formulas": [{"formula": "Sc2Al", "space_group": "P6_3/mmc", "share_of_atoms": 0.667, "formation_energy_eV_per_atom": -0.376, "structure_is_from": "the Materials Project"}, {"formula": "ScAl", "space_group": "Pbam", "share_of_atoms": 0.222, "formation_energy_eV_per_atom": -0.479, "structure_is_from": "OQMD"}, {"formula": "Sr", "share_of_atoms": 0.111}], "energy_above_that_mixture_meV_per_atom": 148}, "notes_on_the_results": {"notes": ["DFT reaches this structure both by itself and after a learned potential has taken the relaxation's first steps. No distortion of lower symmetry was looked for, except any that an order of spins or orbitals brings, so the crystal may be unstable against one.", "The magnetic order is undecided, since the lowest states are too close to rank with confidence. DFT often gives a metal weak moments that the real one lacks, so this one's may not be real."]}, "run_times": {"relaxation_and_ground_state": ["The learned potential PET-MAD, first guess at the structure, which DFT may not use (18 atoms): 11 s on 4 vCPUs (AMD EPYC).", "r²SCAN single point, 3 runs (18 atoms): from 16 s (150 k-points, light settings) to 37 s (36 k-points, spin-polarised) on 4 vCPUs (AMD EPYC), summing to 81 s.", "r²SCAN single point, 15 runs (spin-polarised): from 12 s (18 atoms, 150 k-points, light settings) to 2.5 min (36 atoms, 144 k-points) on 16 vCPUs (AMD EPYC), summing to 16 min.", "r²SCAN relaxation, 5 runs (spin-polarised): from 16 s (18 atoms, 45 k-points, 5 steps) to 1.7 min (36 atoms, 144 k-points, 2 steps) on 16 vCPUs (AMD EPYC), summing to 5.2 min.", "r²SCAN single point with band energies (18 atoms, 288 k-points, bands at 78 k-points, spin-polarised): 43 s on 16 vCPUs (AMD EPYC).", "Together these used 5.8 vCPU-hours."]}}